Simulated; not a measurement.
{"formula": "KNaZrS3", "space_group": "C2/c", "property": "relaxed structure and formation energy", "method": {"name": "r²SCAN+rVV10", "program": "dft"}, "notes": ["A learned potential took the relaxation's first steps, and DFT finished it. No distortion of lower symmetry was looked for, except any that an order of spins or orbitals brings, so the crystal may be unstable against one.", "The hull is built from a list of measured and predicted phases of these elements, in the same method. Most of those were relaxed by a learned potential and then loosely by DFT, which in a few left the potential's cell as it was.", "In our tests the cohesive energies of 22 transition metals missed by 0.4 eV per atom on average, and a compound carries its elements' errors in proportion.", "A label such as S1 counts that element's sites, in the structure's order.", "Our list of phases has no other structure of this formula, so none was compared.", "The gap in r²SCAN+rVV10 is typically 20 to 30% too narrow, by our tests."], "values": {"formation_energy_eV_per_atom": -1.675, "energy_above_hull_meV_per_atom": 57, "cohesive_energy_eV_per_atom": 4.55, "band_gap_eV": 2.21, "gap_is_direct": false, "least_direct_gap_eV": 2.41, "density_g_per_cm3": 2.66, "volume_Å3_per_atom": 25.94, "magnetic_order": "none", "dimensions_of_bonding": 3, "is_polar": false, "nearest_neighbours_Å": {"Zr–S": 2.37, "Na–S": 2.68, "K–S": 3.39}, "neighbours": {"K": "8 S at 3.39 to 3.52 Å [KS₈ cube]", "Na": "5 S (1 at 2.68, 2 at 2.75 and 2 at 2.80 Å) [NaS₅ trigonal bipyramid]", "Zr": "5 S (1 at 2.37, 2 at 2.48 and 2 at 2.59 Å) [ZrS₅ trigonal bipyramid]", "S1": "1 Zr at 2.37 Å, 1 Na at 2.68 Å and 4 K (2 at 3.39 and 2 at 3.47 Å)", "S2": "2 Zr at 2.48 and 2.59 Å, 2 Na at 2.75 and 2.80 Å and 2 K at 3.51 and 3.52 Å"}, "shortest_distances_of_other_pairs_Å": {"Zr–Zr": 3.7, "Na–Zr": 3.9, "Na–Na": 3.96}, "lowest_mixture_of_other_formulas": [{"formula": "K2ZrS3", "space_group": "C2/m", "share_of_atoms": 0.5, "formation_energy_eV_per_atom": -1.74, "structure_is_by_analogy": true}, {"formula": "Na2ZrS3", "space_group": "C2/m", "share_of_atoms": 0.5, "formation_energy_eV_per_atom": -1.724, "structure_is_from": "the Materials Project"}], "energy_above_that_mixture_meV_per_atom": 57}, "structure": {"cell": {"a": 6.92, "b": 13.68, "c": 6.751, "beta": 103.06}, "sites": [["K", "4e", 0, 0.2468, 0.25], ["Na", "4e", 0, 0.924, 0.25], ["Zr", "4e", 0, 0.555, 0.25], ["S", "4e", 0, 0.728, 0.25], ["S", "8f", 0.234, 0.4543, 0.5015]], "relaxed_in": "r²SCAN+rVV10", "before_relaxation": {"source": "a calculated one, made by putting other elements into a structure from the Materials Project or the Crystallography Open Database and relaxing it with the learned potential PET-OMat", "space_group": "C2/c", "cell": {"a": 7.092, "b": 13.877, "c": 6.791, "beta": 101.86}, "sites": [["K", "4e", 0, 0.2493, 0.25], ["Na", "4e", 0, 0.924, 0.25], ["Zr", "4e", 0, 0.5551, 0.25], ["S", "4e", 0, 0.7264, 0.25], ["S", "8f", 0.2302, 0.4582, 0.5]]}}, "notes_on_the_results": {"notes": ["Through its 5 S, Na shares edges with 2 Na and 2 Zr, and corners with 5 Zr. Through its 5 S, Zr shares edges with 2 Na and 2 Zr, and corners with 5 Na. That count leaves out K.", "The formation energy is relative to bcc K, bcc Na, ω-Zr (lower in r²SCAN+rVV10 than its usual form) and orthorhombic S₈.", "No moments survive from a start with parallel spins.", "The band gap is indirect, from Γ to a point near k = (0.22, 0.97, 0.28). The least direct gap lies at Γ. Here k is in the reciprocal axes of the conventional cell."], "on_the_method": {"known_error": "On compounds with a large volume per atom in our tests, it missed measured formation enthalpies by 0.06 eV per atom and volumes by 1.7% on average. Its competing phases and elements may have used any of our builds. Put on one zero, their energies agreed within 0.13 meV per atom in nine of ten, but about one magnetic run in fifty ended in another state."}}, "run_times": {"relaxation_and_ground_state": ["The learned potential PET-MAD, first guess at the structure, which DFT may not use (12 atoms): 12 s on 4 vCPUs (Intel Xeon).", "r²SCAN+rVV10 single point (12 atoms, 32 k-points, spin-polarised): 15 s on 4 vCPUs (Intel Xeon).", "r²SCAN+rVV10 single point (12 atoms, 135 k-points): 7 s on 16 vCPUs (Intel Xeon).", "r²SCAN+rVV10 relaxation (12 atoms, 32 k-points, 6 steps): 8 s on 16 vCPUs (Intel Xeon).", "r²SCAN+rVV10 single point with band energies (12 atoms, 36 k-points, bands at 80 k-points): 5 s on 16 vCPUs (AMD EPYC).", "r²SCAN+rVV10 single point with band energies, 2 runs (12 atoms, 36 k-points): 15 s (bands at 15 k-points) and 17 s (bands at 20 k-points) on 4 vCPUs (Intel Xeon).", "Together these used 9.3 vCPU-minutes."]}}